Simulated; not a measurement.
{"series": "The ions of Ir(SiH3)(CO)ₙ, in the gas", "what_changes": "the number of CO ligands, n", "about": "These values are gathered from the members' own records, and the series may have further members that aren't given here. A pair of members is compared in the methods that have both. The methods disagree on it if two put it in opposite orders, each by more than any stated margin, and it's otherwise too close to tell if one is within that margin. Signs are counted likewise. A percentage is null where the mean size is within the margin. Agreement between methods doesn't show that they're right.", "quantities": [{"quantity": "the vertical ionisation energy, in eV", "methods_and_checks": ["Single points in PySCF, in a triple-zeta basis with diffuse functions (quadruple zeta for CCSD(T)), on ωB97X-D3(BJ) structures, with a shared spin–orbit shift and, unless the value is vertical, zero-point energy. A member may never have been made. The check that follows covers only the members that are marked as within it. On 24 measured vertical ionisation energies of transition metals' compounds (d⁰ and d¹⁰ halides and oxides, metallocenes and two carbonyls), ωB97M-V is off by a mean of 0.22 eV (2.3%), which passes the limit of 5% that was set beforehand, as do its trends."], "members": [{"member": "Ir(SiH3)", "ωB97M-V": 8.62, "PBE0-D3(BJ)": 8.61, "r²SCAN-D4": 8.61, "B2GP-PLYP-D3(BJ)": 8.69, "CCSD(T)": 8.66}, {"member": "Ir(SiH3)(CO)", "ωB97M-V": 8.13, "PBE0-D3(BJ)": 8.23, "r²SCAN-D4": 8.29, "B2GP-PLYP-D3(BJ)": 8.46, "CCSD(T)": 8.43}, {"member": "Ir(SiH3)(CO)2", "ωB97M-V": 8.34, "PBE0-D3(BJ)": 8.49, "r²SCAN-D4": 8.59, "B2GP-PLYP-D3(BJ)": 8.7, "CCSD(T)": 8.61}, {"member": "Ir(SiH3)(CO)3", "ωB97M-V": 8.6, "PBE0-D3(BJ)": 8.72, "r²SCAN-D4": 8.81, "B2GP-PLYP-D3(BJ)": 8.92, "CCSD(T)": 8.81}, {"member": "Ir(SiH3)(CO)4", "ωB97M-V": 9.02, "PBE0-D3(BJ)": 9.1, "r²SCAN-D4": 9.1, "B2GP-PLYP-D3(BJ)": 9.24}], "agreement": {"margin": 0.05, "all methods": {"on_each_member's_sign": {"agree": 5, "disagree": 0}, "on_each_pair's_order": {"agree": 8, "disagree": 0, "too_close_to_tell": 2}}, "PBE0-D3(BJ) against ωB97M-V": {"on_each_member's_sign": {"agree": 5, "disagree": 0}, "on_each_pair's_order": {"agree": 9, "disagree": 0, "too_close_to_tell": 1}, "mean_difference": 0.088, "mean_absolute_difference_as_percent_of_the_mean_size": 1.1, "mean_absolute_difference_in_changes_between_members_as_percent_of_their_mean_size": 17.5}, "r²SCAN-D4 against ωB97M-V": {"on_each_member's_sign": {"agree": 5, "disagree": 0}, "on_each_pair's_order": {"agree": 8, "disagree": 0, "too_close_to_tell": 2}, "mean_difference": 0.138, "mean_absolute_difference_as_percent_of_the_mean_size": 1.7, "mean_absolute_difference_in_changes_between_members_as_percent_of_their_mean_size": 31.6}, "B2GP-PLYP-D3(BJ) against ωB97M-V": {"on_each_member's_sign": {"agree": 5, "disagree": 0}, "on_each_pair's_order": {"agree": 8, "disagree": 0, "too_close_to_tell": 2}, "mean_difference": 0.26, "mean_absolute_difference_as_percent_of_the_mean_size": 3.0, "mean_absolute_difference_in_changes_between_members_as_percent_of_their_mean_size": 33.5}, "CCSD(T) against ωB97M-V": {"on_each_member's_sign": {"agree": 4, "disagree": 0}, "on_each_pair's_order": {"agree": 4, "disagree": 0, "too_close_to_tell": 2}, "mean_difference": 0.205, "mean_absolute_difference_as_percent_of_the_mean_size": 2.4, "mean_absolute_difference_in_changes_between_members_as_percent_of_their_mean_size": 48.6}}}, {"quantity": "the adiabatic ionisation energy, in eV", "methods_and_checks": ["Single points in PySCF, in a triple-zeta basis with diffuse functions (quadruple zeta for CCSD(T)), on ωB97X-D3(BJ) structures, with a shared spin–orbit shift and, unless the value is vertical, zero-point energy. A member may never have been made. Each ion has the lowest form that any start reached. Other isomers weren't searched for, and may lie lower. The check that follows covers only the members that are marked as within it. On 23 measured adiabatic ionisation energies of transition metals' compounds (small oxides, carbonyls, Cp compounds and three monofluorides), ωB97M-V is off by a mean of 0.22 eV (2.9%), which passes the limit of 5% that was set beforehand, as do its trends."], "members": [{"member": "Ir(SiH3)", "note": "Ir(SiH3)⁺ has 1 stretched or broken Si–H bond (2.39 Å) and 1 new Ir–H contact at a bonding distance (1.55 Å). So this value isn't comparable with an intact ion's.", "ωB97M-V": 7.09, "PBE0-D3(BJ)": 7.15, "r²SCAN-D4": 7.1, "B2GP-PLYP-D3(BJ)": 7.02, "CCSD(T)": 7.07}, {"member": "Ir(SiH3)(CO)", "note": "Ir(SiH3)(CO)⁺ has 1 new Ir–H contact at a bonding distance (1.74 Å). So this value isn't comparable with an intact ion's. ωB97M-V is 0.40 eV from CCSD(T) for this value, so the main value is unsure.", "ωB97M-V": 7.35, "PBE0-D3(BJ)": 7.62, "r²SCAN-D4": 7.75, "B2GP-PLYP-D3(BJ)": 7.82, "CCSD(T)": 7.75}, {"member": "Ir(SiH3)(CO)2", "ωB97M-V": 7.79, "PBE0-D3(BJ)": 8.02, "r²SCAN-D4": 8.18, "B2GP-PLYP-D3(BJ)": 8.21, "CCSD(T)": 8.09}, {"member": "Ir(SiH3)(CO)3", "ωB97M-V": 8.23, "PBE0-D3(BJ)": 8.34, "r²SCAN-D4": 8.35, "B2GP-PLYP-D3(BJ)": 8.39, "CCSD(T)": 8.32}, {"member": "Ir(SiH3)(CO)4", "ωB97M-V": 7.79, "PBE0-D3(BJ)": 7.84, "r²SCAN-D4": 7.93, "B2GP-PLYP-D3(BJ)": 7.98}], "agreement": {"margin": 0.05, "all methods": {"on_each_member's_sign": {"agree": 5, "disagree": 0}, "on_each_pair's_order": {"agree": 9, "disagree": 0, "too_close_to_tell": 1}}, "PBE0-D3(BJ) against ωB97M-V": {"on_each_member's_sign": {"agree": 5, "disagree": 0}, "on_each_pair's_order": {"agree": 9, "disagree": 0, "too_close_to_tell": 1}, "mean_difference": 0.144, "mean_absolute_difference_as_percent_of_the_mean_size": 1.9, "mean_absolute_difference_in_changes_between_members_as_percent_of_their_mean_size": 22.4}, "r²SCAN-D4 against ωB97M-V": {"on_each_member's_sign": {"agree": 5, "disagree": 0}, "on_each_pair's_order": {"agree": 9, "disagree": 0, "too_close_to_tell": 1}, "mean_difference": 0.212, "mean_absolute_difference_as_percent_of_the_mean_size": 2.8, "mean_absolute_difference_in_changes_between_members_as_percent_of_their_mean_size": 38.6}, "B2GP-PLYP-D3(BJ) against ωB97M-V": {"on_each_member's_sign": {"agree": 5, "disagree": 0}, "on_each_pair's_order": {"agree": 9, "disagree": 0, "too_close_to_tell": 1}, "mean_difference": 0.234, "mean_absolute_difference_as_percent_of_the_mean_size": 3.4, "mean_absolute_difference_in_changes_between_members_as_percent_of_their_mean_size": 49.3}, "CCSD(T) against ωB97M-V": {"on_each_member's_sign": {"agree": 4, "disagree": 0}, "on_each_pair's_order": {"agree": 6, "disagree": 0}, "mean_difference": 0.193, "mean_absolute_difference_as_percent_of_the_mean_size": 2.7, "mean_absolute_difference_in_changes_between_members_as_percent_of_their_mean_size": 38.1}}}, {"quantity": "the adiabatic electron affinity, in eV", "methods_and_checks": ["Single points in PySCF, in a triple-zeta basis with diffuse functions (quadruple zeta for CCSD(T)), on ωB97X-D3(BJ) structures, with a shared spin–orbit shift and, unless the value is vertical, zero-point energy. A member may never have been made. Each ion has the lowest form that any start reached. Other isomers weren't searched for, and may lie lower. The check that follows covers only the members that are marked as within it. On 36 measured adiabatic electron affinities of transition metals' compounds (mostly oxides and carbonyls, with only two halides), ωB97M-V is off by a mean of 0.20 eV (9.8%), which passes the limit of 12% that was set beforehand, as do its trends."], "members": [{"member": "Ir(SiH3)", "ωB97M-V": 1.77, "PBE0-D3(BJ)": 1.8, "r²SCAN-D4": 1.91, "B2GP-PLYP-D3(BJ)": 1.94, "CCSD(T)": 2.06}, {"member": "Ir(SiH3)(CO)", "note": "The spin–orbit shift, which is only rough for a transition metal's ions, is 0.34 eV for this value.", "ωB97M-V": 2.19, "PBE0-D3(BJ)": 2.04, "r²SCAN-D4": 1.99, "B2GP-PLYP-D3(BJ)": 1.93, "CCSD(T)": 2.01}, {"member": "Ir(SiH3)(CO)2", "ωB97M-V": 1.83, "PBE0-D3(BJ)": 1.95, "r²SCAN-D4": 2.04, "B2GP-PLYP-D3(BJ)": 1.83, "CCSD(T)": 1.82}, {"member": "Ir(SiH3)(CO)3", "ωB97M-V": 1.87, "PBE0-D3(BJ)": 2.04, "r²SCAN-D4": 2.25, "B2GP-PLYP-D3(BJ)": 2.04, "CCSD(T)": 1.9}, {"member": "Ir(SiH3)(CO)4", "ωB97M-V": 0.86, "PBE0-D3(BJ)": 1.06, "r²SCAN-D4": 1.22, "B2GP-PLYP-D3(BJ)": 0.87}], "agreement": {"margin": 0.05, "all methods": {"on_each_member's_sign": {"agree": 5, "disagree": 0}, "on_each_pair's_order": {"agree": 4, "disagree": 3, "too_close_to_tell": 3}}, "PBE0-D3(BJ) against ωB97M-V": {"on_each_member's_sign": {"agree": 5, "disagree": 0}, "on_each_pair's_order": {"agree": 8, "disagree": 0, "too_close_to_tell": 2}, "mean_difference": 0.074, "mean_absolute_difference_as_percent_of_the_mean_size": 7.9, "mean_absolute_difference_in_changes_between_members_as_percent_of_their_mean_size": 30.4}, "r²SCAN-D4 against ωB97M-V": {"on_each_member's_sign": {"agree": 5, "disagree": 0}, "on_each_pair's_order": {"agree": 7, "disagree": 1, "too_close_to_tell": 2}, "mean_difference": 0.178, "mean_absolute_difference_as_percent_of_the_mean_size": 15.1, "mean_absolute_difference_in_changes_between_members_as_percent_of_their_mean_size": 50.0}, "B2GP-PLYP-D3(BJ) against ωB97M-V": {"on_each_member's_sign": {"agree": 5, "disagree": 0}, "on_each_pair's_order": {"agree": 6, "disagree": 2, "too_close_to_tell": 2}, "mean_difference": 0.018, "mean_absolute_difference_as_percent_of_the_mean_size": 7.2, "mean_absolute_difference_in_changes_between_members_as_percent_of_their_mean_size": 37.3}, "CCSD(T) against ωB97M-V": {"on_each_member's_sign": {"agree": 4, "disagree": 0}, "on_each_pair's_order": {"agree": 2, "disagree": 2, "too_close_to_tell": 2}, "mean_difference": 0.0325, "mean_absolute_difference_as_percent_of_the_mean_size": 6.7, "mean_absolute_difference_in_changes_between_members_as_percent_of_their_mean_size": 111.5}}}, {"quantity": "the peak of the total cross section for ionisation by electrons, in Å²", "methods_and_checks": ["The binary-encounter-Bethe (BEB) model, on PySCF's Hartree–Fock orbitals with its threshold moved to DFT's ionisation energy, or on G₀W₀'s levels from ωB97X-D3(BJ). Both have core potentials beyond Ne. On 1 measured peak cross section of a transition metal's compound, BEB on Hartree–Fock's levels is off by 0.30 Å² (2.0%), but that is too few to judge."], "members": [{"member": "Ir(SiH3)", "BEB on Hartree–Fock's levels": 11.8, "BEB on G₀W₀'s levels": 13.0}, {"member": "Ir(SiH3)(CO)", "BEB on Hartree–Fock's levels": 13.6, "BEB on G₀W₀'s levels": 15.5}, {"member": "Ir(SiH3)(CO)2", "BEB on Hartree–Fock's levels": 15.4, "BEB on G₀W₀'s levels": 17.8}, {"member": "Ir(SiH3)(CO)3", "BEB on Hartree–Fock's levels": 17.2, "BEB on G₀W₀'s levels": 20.0}, {"member": "Ir(SiH3)(CO)4", "BEB on Hartree–Fock's levels": 19.0, "BEB on G₀W₀'s levels": 22.0}], "agreement": {"BEB on G₀W₀'s levels against BEB on Hartree–Fock's levels": {"on_each_member's_sign": {"agree": 5, "disagree": 0}, "on_each_pair's_order": {"agree": 10, "disagree": 0}, "mean_difference": 2.26, "mean_absolute_difference_as_percent_of_the_mean_size": 14.7, "mean_absolute_difference_in_changes_between_members_as_percent_of_their_mean_size": 25.0}}}, {"quantity": "the mean static electronic polarisability, in Å³", "methods_and_checks": ["ωB97M-V without its VV10 term, in PySCF, with all electrons in x2c-TZVPPall and diffuse functions. The polarisability is the electronic part alone, from the dipole in small static fields. The check that follows covers only the members that are marked as within it. On 16 measured polarisabilities (of hydrides, halides, three metallocenes and OsO4), ωB97M-V is off by a mean of 0.31 Å³ (3.6%), which passes the limit of 6% that was set beforehand, as do its trends."], "members": [{"member": "Ir(SiH3)", "ωB97M-V": 10.5}, {"member": "Ir(SiH3)(CO)", "ωB97M-V": 12.6}, {"member": "Ir(SiH3)(CO)2", "ωB97M-V": 14.9}, {"member": "Ir(SiH3)(CO)3", "ωB97M-V": 17.1}, {"member": "Ir(SiH3)(CO)4", "ωB97M-V": 18.6}]}]}